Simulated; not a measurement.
{"formula": "Ba2Y(CO3)2F3", "space_group": "Pbcn", "property": "point defect", "of": {"defect": "La on Ba's site"}, "method": {"name": "r²SCAN supercell at one k-point, searched from several starting structures in PBEsol, relaxed in VASP, given its energies by single points in our DFT code, corrected for its size, and set against HSE06's band edges", "program": "VASP 6.6.1 for the supercells' structures, with our DFT code for their energies, our DFT code for the band edges and the permittivity, and pydefect 0.10.1 for the correction", "known_error": "Twenty donors' levels were 0.15 eV from measured ones on average, but the seven deeper than 0.1 eV were 0.4 off and the worst 1.4; formation energies were 0.5 eV off for Schottky and Frenkel pairs, nearly all in halides, and a like calculation of neutral oxygen vacancies was 0.8 eV off. All those tests but the oxygen vacancies' had VASP's energies for the supercells, and not our DFT code's. The cells weren't relaxed again in our DFT code, which would usually change the energies only slightly. A capture's relaxation and emission peak are more sensitive to that."}, "notes": ["Charges from +1 to −3 were calculated, in a supercell of 112 atoms whose images lie 11.7 Å apart. There, at one mean-value k-point, away from Γ, VASP relaxed 19 defect structures with PBEsol, and then, with r²SCAN, the best at each charge that the defect held. A relaxation stops, often at its first step in the second functional, once it is predicted to gain under 4 meV more in the first or 8 meV in the second, and that gain is counted. One that runs out of steps may have up to 50 meV left. The size correction (after Kumagai and Oba) uses a static permittivity of 7.8 to 9.8 by axis.", "Where La has a partly filled d or f shell, its levels are less sure, since r²SCAN misplaces such a shell.", "The remaining notes are on the crystal's structure and ground state.", "The gap in r²SCAN is typically 20 to 30% too narrow, by our tests."], "values": {"host_band_gap_eV": 7.36, "stable_charges": [1, -1, -3], "transition_levels": [{"charges": "+1/-1", "above_valence_band_eV": 5.61, "below_conduction_band_eV": 1.76}, {"charges": "-1/-3", "above_valence_band_eV": 6.31, "below_conduction_band_eV": 1.05}], "formation_energy_with_fermi_level_at_valence_band_top_eV": {"+1": -2.9, "0": 2.93, "-1": 8.31, "-2": 14.88, "-3": 20.93}, "formation_energy_with_fermi_level_in_mid_gap_eV": 0.78, "growth_for_these_energies": {"favours_the_defect": "most", "chemical_potentials_from_elements_at_0_K_eV": {"La": -6.34, "Ba": -4.95}, "in_equilibrium_with": ["elemental C", "solid BaY₂F₈ from the Materials Project", "solid Y₃O₂F₅ (structure by analogy)", "solid Ba₄Y₃F₁₇ from the Materials Project", "solid Ba₃La₂(CO₃)₅F₂ from the Materials Project"]}, "capture_of_a_carrier": {"charge_before": -1, "captures": "hole", "zero_phonon_line_eV": 5.38, "relaxation_energy_eV": 1.96, "mean_phonon_energy_meV": 92, "huang_rhys_factor": null, "classical_barrier_to_nonradiative_capture_eV": 1.49, "emission_peak_if_radiative_eV": 3.42, "emission_width_at_300_K_eV": 1.03}}, "structure": {"cell": {"a": 9.467, "b": 6.96, "c": 11.805}, "sites": [["Ba", "8d", 0.1203, 0.2382, 0.0711], ["Y", "4c", 0, 0.7726, 0.25], ["C", "8d", 0.1943, 0.4795, 0.3204], ["O", "8d", 0.0894, 0.4797, 0.8862], ["O", "8d", 0.1876, 0.4562, 0.7176], ["O", "8d", 0.202, 0.1197, 0.8552], ["F", "4c", 0, 0.1003, 0.25], ["F", "8d", 0.0941, 0.1504, 0.578]], "relaxed_in": "r²SCAN", "starting_structure": "a measured one from the Crystallography Open Database"}, "ground_state": {"method": "r²SCAN", "program": "our DFT code", "energy_above_hull_meV_per_atom": 0, "magnetic_order": "none"}, "notes_on_the_results": {"notes": ["Aligned by the mean electrostatic potential, HSE06's valence-band top lies 0.88 eV below r²SCAN's, and its conduction-band bottom 0.44 eV above r²SCAN's, whose gap is 6.05 eV with the supercell's settings. Unless it is said below, a deep level stays put while those edges move, so its depth changes by that edge's shift.", "The formation energies and levels are from single points in our DFT code with r²SCAN, at the same k-point, on the structures that VASP relaxed: the perfect cell's and the defect's at charges of +1, 0, −1, −2 and −3. The elements' energies are our DFT code's too, as the chemical potentials are. The structures, the spins, the orbitals that decide which states count and the relaxation that follows a capture are VASP's. So are r²SCAN's own gap and band edges above, and the energy by which the perfect crystal traps a carrier, which therefore compares only roughly with the energies here.", "The level (+1/−1) takes more than one electron at once (negative U), and there the charge 0 lies 0.23 eV higher. The level (−1/−3) takes more than one electron at once (negative U), and there the charge −2 lies 0.26 eV higher.", "At a charge of +1, it has 4 F at 2.36 to 2.62 Å and 5 O at 2.55 to 2.69 Å, where Ba had 4 F at 2.58 to 2.81 Å and 5 O at 2.77 to 2.85 Å. At a charge of −1, it has 2 F at 2.37 to 2.59 Å, 4 O at 2.39 to 2.80 Å and 1 C at 2.53 Å, where Ba had 4 F at 2.58 to 2.81 Å and 5 O at 2.77 to 2.85 Å (of which 1 O is now 3.14 Å away and 2 F are now 2.93 to 3.06 Å away), and lies 0.5 Å off the site. At a charge of −3, it has 4 O at 2.36 to 2.98 Å, 2 F at 2.36 to 2.91 Å and 2 C at 2.57 to 2.64 Å, where Ba had 4 F at 2.58 to 2.81 Å and 5 O at 2.77 to 2.85 Å (of which 1 O is now 3.57 Å away and 2 F are now 3.12 to 3.31 Å away), and lies 0.8 Å off the site.", "At a charge of −1 the defect can capture a hole from the valence-band top, which frees 5.38 eV. The atoms then move, by 4.3 amu^½ Å in mass-weighted distance, and give 1.96 eV to phonons, so the emission peaks at 3.42 eV. Of that relaxation, 0.39 eV is the correction for the cell's size, mostly for the ions' polarisation beyond it. The motion and its forces are only those within the cell. By the forces that set off that motion, the phonons' mean energy is 92 meV, and so the Huang–Rhys factor is 21. That makes the band 1.00 eV wide at half its height in the cold, and 1.03 eV at 300 K. The two states' parabolas cross 1.5 eV up, which is the classical barrier to capture without light. Any error in HSE06's gap passes into these energies. This capture is at the level (0/−1), 5.38 eV above the valence-band top and 1.99 eV below the conduction-band bottom. That isn't among the levels above, since the state at a charge of 0 misses being stable by 0.23 eV where it comes nearest. In that state, with one unpaired electron and 60% of the atoms' spin on one C and one La, it has 4 F at 2.37 to 2.71 Å and 5 O at 2.51 to 2.82 Å, where Ba had 4 F at 2.58 to 2.81 Å and 5 O at 2.77 to 2.85 Å. Stiff modes rule the phonons' mean energy, and far softer ones the atoms' motion, so that Huang–Rhys factor can't be trusted. The hole is taken from its band's edge, though by this method it first traps itself in this crystal, by 1.07 eV, which would lower the zero-phonon line by as much. In our tests in GaN, this method's emission peaks were 0.15 to 0.9 eV too low.", "F₂ and O₂ are taken as no richer than at 1000 K and 1 bar, and all else is at 0 K. With the Fermi level less than 2.90 eV above the valence-band top, or less than 0.39 eV below the conduction-band bottom, its energy is below zero, so it would form until it had pushed the Fermi level back.", "By this method, the last electron at a charge of −3 is bound hardly more deeply, if at all, than one that traps itself in the perfect crystal, which gains 1.87 eV with its self-interaction avoided. So it may belong or pass to the host, and that charge may not be stable. This La has its usual valence at a charge of +1, so at −1 and −3 the last electrons may be trapped on the host's atoms beside it. Only the nearest neighbours are listed, so longer bonds may be left out. HSE06 often makes so wide a gap too narrow, by a few tenths of an eV or, in the widest, by over 2 eV, so levels may lie further from one edge or both than is given, and one just inside the true gap may be missed. The edges' error also passes into the formation energies of charged states, and of those with a shallow or localised carrier."]}, "run_times": {"this_property": ["Our DFT code, r²SCAN single point, 7 runs: from 17 s (56 atoms, 12 k-points) to 2.1 min (112 atoms, 1 k-point, charged cell) on 4 vCPUs, summing to 7.3 min.", "Our DFT code, HSE06 single point with band energies (56 atoms, 8 k-points, bands at 5 k-points): 6.5 min on 32 vCPUs (AMD EPYC).", "Our DFT code, r²SCAN single point with band energies (56 atoms, 45 k-points, bands at 4 k-points): 25 s on 16 vCPUs (AMD EPYC).", "Our DFT code, r²SCAN DFPT Γ-point phonons, permittivity and Born charges with their ground state (56 atoms, 12 k-points, further k-points of its own for the field's response): 4.3 min on 16 vCPUs (AMD EPYC).", "pydefect, finite-size charge corrections, 21 runs: 2 to 5 s each on 4 vCPUs, summing to 62 s.", "Its runs, timed or not, include those on the perfect crystal, and any on an element, but not those behind its hull of competing phases."]}}